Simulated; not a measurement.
{"formula": "Mg4Au5Bi", "space_group": "P4/mmm", "property": "band gap", "method": {"name": "HSE06, without phonons or spin–orbit coupling, but for the values that name the coupling", "program": "dft", "known_error": "In our tests HSE06 closed several narrow gaps, of up to 0.3 eV, and an optical one of 0.75 eV. A zero can also be false where the real crystal has a lower symmetry."}, "structure": {"cell": {"a": 3.3, "c": 17.329}, "sites": [["Mg", "2g", 0, 0, 0.0941], ["Mg", "2g", 0, 0, 0.282], ["Au", "1c", 0.5, 0.5, 0], ["Au", "2h", 0.5, 0.5, 0.1882], ["Au", "2h", 0.5, 0.5, 0.3686], ["Bi", "1b", 0, 0, 0.5]], "relaxed_in": "r²SCAN", "starting_structure": "a calculated one from the Alexandria database"}, "values": {"band_gap_eV": 0.0, "band_gap_with_spin_orbit_eV": 0.0}, "ground_state": {"method": "r²SCAN", "program": "dft", "energy_above_hull_meV_per_atom": 49, "band_gap_eV": 0.0, "band_gap_with_spin_orbit_eV": 0.0, "magnetic_order": "none"}, "notes_on_the_results": {"notes": ["When HSE06 is made self-consistent with spin–orbit coupling, there is still no gap."]}, "run_times": {"this_property": ["HSE06 single point with band energies (10 atoms, 98 k-points, bands at 9 k-points): 17 s on 16 vCPUs (AMD EPYC).", "r²SCAN+SOC single point with band energies (10 atoms, 144 k-points, with a search for the band edges over many further k-points): 11 s on 16 vCPUs (AMD EPYC).", "HSE06+SOC single point with band energies (10 atoms, 98 k-points, bands at 3 k-points): 2.7 min on 32 vCPUs (AMD EPYC).", "Together these used 93 vCPU-minutes."]}}